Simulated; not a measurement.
{"formula": "ScCo2NiB", "space_group": "P4/mmm", "property": "electric field gradients and quadrupole couplings", "method": {"name": "r²SCAN", "program": "our DFT code", "known_error": "In our tests on 74 crystals, none a known magnet or with a U, 83 quadrupole couplings lay typically 10% from the measured ones, but small ones can be far off, and in four salts with nearly degenerate d orbitals Fe's Mössbauer splittings were mostly 1.6 to 3 times too large."}, "notes": ["The gradients are for atoms at rest. Vzz is the tensor's principal value of largest size. A coupling is the size of eQVzz/h, for the isotope's tabulated quadrupole moment Q (Stone, IAEA, INDC(NDS)-0833, 2021).", "The gradient at Ni is less sure than the known error says. In our repeats of gradients over 0.3 × 10²¹ V/m² that passed our other checks, our DFT code's and VASP's sizes differed by over a quarter at 17 of 48 sites of Ni and 12 of 44 of Ir, against 4% of all others.", "The gradients are those of the magnetic state, whose order, uneven filling of the orbitals or slight distortion can give a site a gradient or an asymmetry that the structure's symmetry forbids. Where it makes a site's atoms differ, the largest is given. An NQR line leaves out the hyperfine field of that order, which would split it.", "The remaining notes are on the crystal's structure and ground state.", "r²SCAN puts the magnetic metals Cr, Fe and Co too low in energy beside many of their compounds, so one that has been made can seem unstable, most of all where that element is among its competing phases.", "r²SCAN can give a metal moments that are too large, or that the real one lacks, and can choose the wrong order."], "caution": "Some of these results are doubtful; see the notes after them.", "structure": {"cell": {"a": 3.866, "c": 3.881}, "sites": [["Sc", "1a", 0, 0, 0], ["Co", "2e", 0, 0.5, 0.5], ["Ni", "1c", 0.5, 0.5, 0], ["B", "1d", 0.5, 0.5, 0.5]], "relaxed_in": "r²SCAN", "starting_structure": "a calculated one from the Alexandria database"}, "values": {"sites": {"Sc": {"Vzz_1e21_V_per_m2": -1.1, "asymmetry": 0.0, "isotope": "45Sc", "quadrupole_coupling_size_MHz": 5.86, "highest_NQR_line_MHz": 1.26}, "Co": {"Vzz_1e21_V_per_m2": -4.91, "asymmetry": 0.11, "isotope": "59Co", "quadrupole_coupling_size_MHz": 49.8, "highest_NQR_line_MHz": 10.7}, "Ni": {"Vzz_1e21_V_per_m2": -0.23, "asymmetry": 0.0, "isotope": "61Ni", "quadrupole_coupling_size_MHz": 0.904, "highest_NQR_line_MHz": 0.452}, "B": {"Vzz_1e21_V_per_m2": -0.02}}}, "ground_state": {"method": "r²SCAN", "program": "our DFT code", "energy_above_hull_meV_per_atom": 86, "magnetic_order": "antiferromagnetic"}, "notes_on_the_results": {"notes": ["By Löwdin's projections, B's p orbital along the axis of Vzz holds 1.05 electrons, and the two across it 1.01 each on average. These counts move charge from anions to cations, so they compare only between sites with like neighbours, and to about 0.03 electron. In our tests an imbalance of under 0.2 electron followed the gradient poorly.", "At Sc, Co and Ni, a coarser mesh of k-points may change the gradient by up to a quarter, or by 0.04 × 10²¹ V/m² where it is small.", "At B the asymmetry comes out as 0.00, with Vzz along c (towards a neighbouring Ni), and 11B's coupling and highest NQR line as 0.019 and 0.009 MHz. Only Vzz is given as a value, and it shows only that the gradient is near zero, since in a metal so small a one may be mostly the k-mesh's noise."]}, "run_times": {"this_property": ["Our DFT code, r²SCAN single point with electric field gradients, 2 runs (5 atoms, spin-polarised): 53 s (3,136 k-points) and 1.7 min (6,750 k-points) on 16 vCPUs (AMD EPYC).", "Our DFT code, r²SCAN single point (5 atoms, 1,458 k-points, spin-polarised): 41 s on 4 vCPUs (AMD EPYC).", "Together these used 44 vCPU-minutes."]}}